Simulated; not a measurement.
{"formula": "SrO2", "space_group": "Pnma", "property": "Bader charges", "method": {"name": "r²SCAN, with Bader's analysis of the density", "program": "our DFT code", "known_error": "In our tests on over 100 crystals, our DFT code's and VASP's mean charges of an element differed by 0.01 e in the median, and by about 0.3 e at most, in perchlorates, where our DFT code's match a calculation with all the electrons."}, "notes": ["A Bader charge is not an oxidation state: in a salt it's usually smaller, and in an alloy it also counts how the atoms share the space.", "Our own script averages the atoms' charges, and gives any maximum of the density on a bond between two like atoms of a non-metal or metalloid to those atoms.", "The remaining notes are on the crystal's structure and ground state.", "The crystal's structure is within 0.1 Å of space group Immm.", "The gap in r²SCAN is typically 20 to 30% too narrow, by our tests."], "caution": "The crystal's structure or ground state is in some doubt; see the notes after the results.", "structure": {"cell": {"a": 8.463, "b": 4.895, "c": 4.402}, "sites": [["Sr", "4c", 0.125, 0.25, 0.2432], ["O", "4c", 0.3708, 0.25, 0.5745], ["O", "4c", 0.3794, 0.25, 0.9141]], "relaxed_in": "r²SCAN", "starting_structure": "a calculated one from the Materials Project"}, "values": {"mean_charges_e": {"Sr": 1.63, "O": -0.81}, "mean_basin_volumes_Å3": {"Sr": 16.8, "O": 14.4}}, "ground_state": {"method": "r²SCAN", "program": "our DFT code", "energy_above_hull_meV_per_atom": 23, "magnetic_order": "none"}, "notes_on_the_results": {"notes": ["The remaining notes are on the crystal's structure and ground state.", "The crystal's relaxation moved far from the starting structure.", "The crystal lies 23 meV per atom above another structure of this formula, one from OQMD in space group C2/c.", "Another structure of this formula, a measured one (COD 1010114) in space group I4/mmm, lies 13 meV per atom below the crystal."]}, "run_times": {"this_property": ["Our DFT code, r²SCAN single point with Bader charges (12 atoms, 216 k-points): 11 s on 4 vCPUs (AMD EPYC)."]}}